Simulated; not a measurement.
{"material": "amorphous SiO₂/largely crystalline HfO₂ with an oxide layer of 75% Ga and 25% Tl", "family": "dipole layers between amorphous silica and largely crystalline hafnia", "design": {"dopant": "Tl", "codopant": "Ga", "share": 75}, "added_cations_1e14_per_cm2": {"Ga": 5.44, "Tl": 1.81}, "method": "Learned potentials made this structure. NEP89 quenched the two films, and PET-MAD relaxed them, and then, with every mass set to 25 u, melted the middle of the stack at 5000 K, held it at 3200 K for 4.5 ps, cooled it to 1400 K in 9 ps and then to 100 K, and relaxed it. r²SCAN at 500 eV (PAW, Γ point, dipole correction) then relaxed it for up to 12 steps, towards 0.12 eV/Å. Atoms tagged 0 stayed where the potentials put them, and those tagged 2 moved as one body. The undoped stacks' and crystalline oxides' values were calculated beforehand in the DFT code, with the same PAW files. A threshold shift is the vacuum step of a blank, which is the same stack with a layer of HfO₂, less this stack's.", "check_against_measurements": "This method missed its check: for six elements, differences between mean shifts were 0.32 V off, where 0.25 was allowed and predicting no change gives 0.44. That supports a large change's direction, and not its size. The other quantities are unchecked. No measured shift was compared for Ga. No measured shift was compared for Tl.", "limits": "There is no silicon channel, gate metal or fixed charge, and the layer was put at the interface by hand. The potentials have no explicit long-range electrostatics. PET-MAD's energies favour large dipoles more than r²SCAN's do, so it probably exaggerates differences between layers. The slab's free faces can set its gap. The melt's height is fixed by an assumed volume for each oxide, which the added thickness mostly repeats.", "note": "This is one small glass. Its step scatters from glass to glass by 0.6 to 1.2 V, depending on the layer, so only the mean of many is a prediction. A state's shares are as the DFT code divides it among the atoms, and another division would give other shares.", "zero_of_the_shifts": "The blank only adds HfO₂ to HfO₂, which should shift nothing, yet its vacuum step lies 0.26 ± 0.05 V from that of the stack with no layer, for an unknown cause. So the zero of these shifts is unsure by about that much, and those from the blank were mostly more negative than the measured ones.", "threshold_shift_of_all_cells_V": {"mean": -0.435, "standard_error": 0.077, "cells": 125, "mean_from_the_stack_with_no_layer": -0.174}, "r2SCAN": {"vacuum_step_hafnia_less_silica_eV": -0.941, "slab_gap_eV": 3.945, "highest_filled_state_shares": {"O": 0.95, "Si": 0.0, "Hf": 0.04, "Ga": 0.0, "Tl": 0.0}, "lowest_empty_state_shares": {"O": 0.43, "Si": 0.02, "Hf": 0.14, "Ga": 0.23, "Tl": 0.2}, "threshold_shift_V": -0.761, "largest_force_left_eV_per_angstrom": 0.093, "dopants": {"Ga": {"effective_coordination_number": 3.9, "oxygen_bond_angstrom": 1.849, "share_of_its_oxygens_on_Si": 0.35, "share_of_its_oxygens_on_Hf": 0.65}, "Tl": {"effective_coordination_number": 6.41, "oxygen_bond_angstrom": 2.91, "share_of_its_oxygens_on_Si": 0.75, "share_of_its_oxygens_on_Hf": 0.38}}, "Si_O_Si_bridges": 43, "oxygens_on_one_Si": 10, "O_O_bonds": 0}, "structure_from_the_learned_potentials": {"cell_angstrom": [10.5, 10.5, 29.0], "elements": "O O O O O Si Si Si Si O Si Si O O O O O O O O Si Si O O Si Si O O O O Si O O Si Si O O Si O O Si Si Si Si O Si O O O O O O Si Si O O O Si O O O O O Si O O O O O Si O O Hf O Hf Hf Hf Hf O O O O O O O O O O O Hf O O O O O O O O O O O O O O Hf Hf Hf O O O O O Hf Hf Hf O O O O O Hf Hf Hf Hf Hf Hf O Hf O Hf Hf O O O O O Hf Hf O O Hf O O O Ga O Ga Ga O Ga Ga O Tl Ga Tl O O O O O O O", "tags": "011010011110010011100101011000111100001111111011100001110000000000111001221111211121211221222121121212211212212121211212122122221122111121222112111111111111111111", "positions_angstrom": [[1.5, 6.109, 8.806], [9.142, 1.524, 12.405], [9.886, 9.536, 11.79], [9.453, 1.032, 5.479], [0.931, 8.067, 13.095], [4.208, 8.184, 6.484], [9.647, 2.476, 6.274], [9.806, 4.232, 14.609], [0.492, 8.412, 11.548], [4.225, 9.593, 10.999], [8.242, 4.489, 9.674], [3.072, 6.487, 8.673], [7.533, 4.379, 8.176], [9.672, 4.076, 12.982], [8.498, 3.562, 5.861], [2.8, 2.696, 7.798], [2.135, 1.31, 10.031], [0.9, 2.668, 11.728], [5.265, 6.048, 12.342], [9.347, 2.106, 7.837], [7.524, 4.675, 6.589], [9.788, 2.912, 11.867], [7.769, 8.031, 7.918], [3.524, 2.196, 12.03], [6.704, 9.218, 7.948], [10.492, 6.58, 9.103], [7.237, 4.94, 13.535], [3.265, 4.152, 5.714], [8.193, 6.123, 6.205], [9.105, 8.671, 5.678], [2.081, 1.529, 11.635], [5.479, 1.035, 13.432], [8.918, 0.503, 10.002], [6.614, 10.395, 13.716], [9.963, 10.041, 5.991], [0.976, 9.902, 5.471], [5.645, 8.907, 6.763], [2.952, 1.328, 8.663], [5.841, 1.154, 10.919], [1.798, 0.252, 12.524], [6.4, 4.913, 12.171], [3.411, 8.211, 11.122], [8.784, 0.172, 11.589], [5.134, 1.963, 12.15], [9.55, 5.325, 9.296], [2.338, 2.895, 6.242], [7.453, 10.082, 12.324], [3.653, 6.899, 10.177], [7.198, 5.133, 10.743], [3.351, 7.867, 7.837], [0.69, 3.065, 6.11], [9.98, 10.101, 7.613], [4.397, 5.188, 6.352], [5.209, 10.442, 10.068], [6.069, 9.244, 9.429], [7.115, 1.696, 17.576], [5.934, 4.643, 6.149], [2.359, 10.478, 6.086], [3.961, 5.355, 7.921], [3.424, 9.337, 5.664], [2.252, 0.192, 7.718], [2.692, 1.472, 5.492], [4.458, 0.77, 8.927], [8.807, 7.499, 6.811], [10.143, 7.243, 7.674], [4.354, 6.725, 5.737], [10.312, 7.346, 10.525], [8.943, 3.26, 10.515], [5.742, 3.429, 12.114], [9.003, 0.622, 8.394], [7.481, 0.161, 7.965], [3.552, 8.003, 12.762], [3.98, 4.953, 23.1], [5.13, 3.202, 23.525], [8.463, 8.394, 19.354], [9.831, 6.276, 17.341], [7.098, 4.935, 15.512], [8.037, 1.445, 19.407], [10.38, 3.212, 23.529], [1.425, 10.205, 19.909], [7.931, 5.251, 17.391], [1.684, 3.278, 19.927], [2.688, 3.209, 23.476], [7.575, 0.377, 14.894], [5.451, 4.953, 21.711], [9.698, 0.614, 16.616], [9.233, 5.651, 15.248], [5.45, 8.455, 21.708], [10.377, 10.21, 23.524], [5.456, 8.663, 19.018], [7.935, 10.209, 23.474], [7.977, 8.459, 21.517], [5.451, 1.456, 21.706], [4.11, 3.0, 19.521], [2.685, 10.206, 23.471], [9.293, 10.33, 19.395], [9.1, 6.423, 19.301], [2.729, 1.461, 21.516], [1.66, 6.626, 19.857], [2.728, 8.46, 21.512], [3.0, 10.058, 14.989], [5.127, 10.205, 23.521], [5.125, 6.703, 23.523], [0.964, 6.887, 16.281], [2.042, 5.314, 16.009], [1.316, 10.211, 21.998], [2.9, 1.385, 19.371], [7.978, 4.957, 21.519], [10.376, 6.708, 23.525], [4.054, 1.313, 17.557], [7.934, 6.712, 23.474], [4.901, 9.062, 17.075], [6.569, 3.205, 21.999], [5.42, 2.896, 17.898], [1.319, 3.212, 22.0], [3.981, 9.927, 19.527], [6.788, 10.026, 19.844], [7.98, 1.461, 21.518], [3.351, 5.94, 14.665], [7.937, 3.209, 23.476], [2.431, 8.402, 19.403], [3.978, 8.454, 23.097], [9.228, 8.458, 23.102], [7.411, 5.122, 19.326], [6.565, 6.705, 22.0], [9.231, 4.958, 23.103], [2.684, 6.71, 23.467], [3.983, 1.455, 23.1], [0.403, 4.659, 17.512], [0.284, 10.298, 17.983], [6.566, 10.206, 21.999], [0.2, 8.46, 21.712], [5.483, 4.922, 18.66], [6.788, 3.11, 19.811], [5.987, 6.681, 15.376], [3.04, 4.694, 17.595], [9.232, 1.46, 23.103], [3.497, 5.064, 19.43], [0.201, 1.464, 21.712], [2.729, 4.955, 21.514], [1.314, 6.709, 21.996], [2.095, 9.36, 17.581], [1.35, 1.596, 18.035], [0.2, 4.959, 21.71], [3.508, 10.225, 16.667], [5.766, 3.646, 16.106], [2.343, 9.324, 13.551], [6.27, 8.4, 16.041], [0.894, 4.089, 14.882], [8.27, 1.559, 16.052], [0.49, 3.189, 18.562], [10.016, 8.334, 17.976], [2.355, 5.057, 12.418], [4.737, 6.857, 13.887], [9.64, 8.523, 14.792], [8.691, 3.228, 15.336], [1.894, 8.679, 10.779], [5.991, 8.987, 14.286], [4.072, 7.182, 19.198], [6.693, 7.008, 19.884], [7.235, 8.36, 17.68], [9.309, 2.866, 19.101]]}, "structure_after_r2SCAN": {"cell_angstrom": [10.5, 10.5, 29.0], "elements": "O O O O O Si Si Si Si O Si Si O O O O O O O O Si Si O O Si Si O O O O Si O O Si Si O O Si O O Si Si Si Si O Si O O O O O O Si Si O O O Si O O O O O Si O O O O O Si O O Hf O Hf Hf Hf Hf O O O O O O O O O O O Hf O O O O O O O O O O O O O O Hf Hf Hf O O O O O Hf Hf Hf O O O O O Hf Hf Hf Hf Hf Hf O Hf O Hf Hf O O O O O Hf Hf O O Hf O O O Ga O Ga Ga O Ga Ga O Tl Ga Tl O O O O O O O", "tags": "011010011110010011100101011000111100001111111011100001110000000000111001221111211121211221222121121212211212212121211212122122221122111121222112111111111111111111", "positions_angstrom": [[1.5, 6.109, 8.806], [9.127, 1.495, 12.39], [9.831, 9.472, 11.784], [9.453, 1.032, 5.479], [0.91, 8.035, 13.067], [4.208, 8.184, 6.484], [9.647, 2.476, 6.274], [9.841, 4.206, 14.493], [0.466, 8.378, 11.523], [4.186, 9.586, 10.973], [8.266, 4.464, 9.649], [3.072, 6.487, 8.673], [7.533, 4.379, 8.176], [9.652, 4.085, 12.871], [8.498, 3.562, 5.861], [2.8, 2.696, 7.798], [2.133, 1.297, 10.021], [0.87, 2.631, 11.689], [5.356, 6.152, 12.248], [9.347, 2.106, 7.837], [7.524, 4.675, 6.589], [9.764, 2.874, 11.816], [7.769, 8.031, 7.918], [3.481, 2.138, 12.066], [6.704, 9.218, 7.948], [10.487, 6.554, 9.091], [7.212, 4.822, 13.447], [3.265, 4.152, 5.714], [8.193, 6.123, 6.205], [9.105, 8.671, 5.678], [2.045, 1.492, 11.624], [5.543, 1.135, 13.423], [8.948, 0.486, 9.994], [6.584, 10.396, 13.648], [9.963, 10.041, 5.991], [0.976, 9.902, 5.471], [5.645, 8.907, 6.763], [2.952, 1.328, 8.663], [5.809, 1.155, 10.915], [1.705, 0.201, 12.468], [6.386, 4.928, 12.085], [3.382, 8.2, 11.101], [8.77, 0.145, 11.571], [5.105, 1.997, 12.121], [9.599, 5.258, 9.263], [2.338, 2.895, 6.242], [7.408, 10.08, 12.252], [3.657, 6.889, 10.166], [7.239, 5.139, 10.7], [3.351, 7.867, 7.837], [0.69, 3.065, 6.11], [9.98, 10.101, 7.613], [4.397, 5.188, 6.352], [5.193, 10.433, 10.069], [6.065, 9.244, 9.428], [7.177, 1.644, 17.422], [5.934, 4.643, 6.149], [2.359, 10.478, 6.086], [3.961, 5.355, 7.921], [3.424, 9.337, 5.664], [2.252, 0.192, 7.718], [2.692, 1.472, 5.492], [4.458, 0.77, 8.927], [8.807, 7.499, 6.811], [10.143, 7.243, 7.674], [4.354, 6.725, 5.737], [10.268, 7.318, 10.505], [8.916, 3.199, 10.463], [5.599, 3.504, 11.962], [9.003, 0.622, 8.394], [7.481, 0.161, 7.965], [3.513, 7.987, 12.73], [4.053, 4.9, 22.932], [5.203, 3.149, 23.356], [8.537, 8.355, 19.196], [9.916, 6.228, 17.207], [7.122, 4.909, 15.415], [8.105, 1.394, 19.246], [10.453, 3.158, 23.36], [1.487, 10.148, 19.736], [8.009, 5.193, 17.258], [1.746, 3.223, 19.76], [2.761, 3.156, 23.307], [7.57, 0.269, 14.848], [5.524, 4.9, 21.543], [9.784, 0.558, 16.415], [9.275, 5.63, 15.11], [5.523, 8.402, 21.54], [10.45, 10.157, 23.355], [5.52, 8.616, 18.87], [8.008, 10.156, 23.306], [8.05, 8.406, 21.349], [5.524, 1.403, 21.538], [4.18, 2.958, 19.382], [2.759, 10.153, 23.303], [9.361, 10.293, 19.201], [9.163, 6.381, 19.151], [2.803, 1.408, 21.348], [1.728, 6.562, 19.675], [2.801, 8.407, 21.343], [3.05, 10.15, 14.845], [5.2, 10.152, 23.353], [5.198, 6.65, 23.355], [1.052, 6.814, 16.135], [2.107, 5.235, 15.86], [1.389, 10.158, 21.83], [2.976, 1.341, 19.216], [8.052, 4.904, 21.351], [10.449, 6.654, 23.356], [4.13, 1.279, 17.416], [8.007, 6.659, 23.306], [4.961, 9.042, 16.926], [6.642, 3.152, 21.831], [5.483, 2.854, 17.764], [1.392, 3.159, 21.832], [4.038, 9.875, 19.361], [6.862, 9.976, 19.685], [8.053, 1.408, 21.35], [3.438, 5.874, 14.538], [8.01, 3.156, 23.308], [2.488, 8.348, 19.23], [4.051, 8.401, 22.929], [9.302, 8.405, 22.934], [7.467, 5.086, 19.173], [6.638, 6.652, 21.831], [9.305, 4.904, 22.935], [2.757, 6.657, 23.299], [4.056, 1.402, 22.931], [0.459, 4.589, 17.339], [0.354, 10.25, 17.802], [6.64, 10.153, 21.83], [0.273, 8.407, 21.544], [5.549, 4.884, 18.508], [6.859, 3.062, 19.644], [6.062, 6.675, 15.258], [3.106, 4.615, 17.445], [9.305, 1.407, 22.935], [3.56, 5.027, 19.27], [0.275, 1.411, 21.544], [2.802, 4.902, 21.346], [1.387, 6.656, 21.828], [2.163, 9.301, 17.398], [1.432, 1.535, 17.865], [0.273, 4.906, 21.542], [3.57, 10.202, 16.531], [5.804, 3.611, 15.973], [2.308, 9.306, 13.51], [6.34, 8.4, 15.903], [0.938, 4.053, 14.707], [8.338, 1.511, 15.914], [0.568, 3.122, 18.383], [10.106, 8.28, 17.831], [2.414, 4.99, 12.321], [4.784, 6.89, 13.803], [9.548, 8.401, 14.658], [8.745, 3.193, 15.228], [1.86, 8.639, 10.737], [5.918, 8.985, 14.163], [4.134, 7.138, 19.027], [6.76, 6.969, 19.72], [7.305, 8.328, 17.528], [9.392, 2.784, 18.923]]}, "run_times": ["melt and quench of 2 cells with the learned potential PET-MAD, 64 runs (162 atoms): 3,101 to 7,456 s each on 4 vCPUs (AMD EPYC, Intel Xeon).", "r²SCAN relaxation, 126 runs (162 atoms): 112 to 1,014 s each on 16 vCPUs (AMD EPYC, Intel Xeon).", "HSE06 single point, 4 runs (162 atoms): 435 to 557 s each on 16 vCPUs (AMD EPYC)."]}